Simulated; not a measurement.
{"formula": "Cs2CeW3O12", "space_group": "R-3m", "property": "orbital make-up of the electronic states", "method": {"name": "r²SCAN, with Löwdin's projections of the states", "program": "our DFT code", "known_error": "In our tests on 61 crystals, our DFT code and VASP agreed within 0.05 eV on a centre and 1 point on a share nine times in ten, but another choice of orbitals often changes a share by 10 to 60% of itself, and typically moves a centre by 0.1 eV, or by 0.3 for an early metal's d and 0.7 for a metal's p."}, "notes": ["Our DFT code projects the states on free atoms' orbitals, made orthogonal by Löwdin's method, and our own script averages over energy, so counts and shares are approximate.", "A shell's centre is the mean energy of the middle 80% of its filled states, over all its element's atoms, and its marks are the means around their 10% and 90% points. Its count includes its share of the bonds, so a formally empty shell has one too.", "What a shell has below the lowest energy that is counted, as in the 2s bands of N, O and F, is left out, so its count can be short.", "Energies are from the valence-band top, and states are counted down to −12 eV, or −17 for Cs 5p. A shell may have gaps between its marks, so its centre is a mean and needn't be a level. Weight in a distant band can pull a mark far out, and the centre too.", "The shares of the highest filled and the lowest empty state are means over any states that are degenerate with them. Those within 0.3 eV can differ, since a flatter band nearby can outweigh that state.", "The rest of the states lies in shells that aren't named, such as most elements' outer s, or in no orbital, as between the atoms. Most metals' empty p shells aren't projected on, so their neighbours' counts and shares take in part of that weight.", "The empty d shell of Cs isn't projected on, so the other atoms' shares take in part of that weight.", "The d shell of Ce is wide enough to take in part of the neighbours' states, so its weight in the filled states can be too high.", "These states are calculated without spin–orbit coupling, which would split Ce 4f, Cs 5p and W 5d.", "The remaining notes are on the crystal's structure and ground state.", "The gap in r²SCAN is typically 20 to 30% too narrow, by our tests.", "With spin–orbit coupling a gap in r²SCAN is usually too narrow, so it needn't be nearer the real one than the gap without."], "values": {"filled_shells": {"Cs 5p": {"electrons_per_atom": 6.0, "centre_eV": -6.64, "lower_mark_eV": -6.8, "upper_mark_eV": -6.1}, "Ce 5d": {"electrons_per_atom": 1.4, "centre_eV": -2.76, "lower_mark_eV": -5.0, "upper_mark_eV": -1.0}, "Ce 4f": {"electrons_per_atom": 0.9, "centre_eV": -1.27, "lower_mark_eV": -3.3, "upper_mark_eV": -0.5}, "W 5d": {"electrons_per_atom": 3.0, "centre_eV": -4.36, "lower_mark_eV": -6.4, "upper_mark_eV": -2.5}, "O 2p": {"electrons_per_atom": 4.8, "centre_eV": -2.39, "lower_mark_eV": -5.2, "upper_mark_eV": -0.6}}, "shares_within_0.3_eV_of_the_valence_band_top_percent": {"O 2p": 94, "Ce 4f": 2, "the rest": 3}, "shares_within_0.3_eV_of_the_conduction_band_bottom_percent": {"Ce 4f": 90, "W 5d": 6, "O 2p": 3}, "shares_of_the_highest_filled_state_percent": {"O 2p": 94, "Ce 4f": 2, "the rest": 4}, "shares_of_the_lowest_empty_state_percent": {"Ce 4f": 83, "W 5d": 15, "O 2p": 2}}, "structure": {"cell": {"a": 7.368, "c": 19.048}, "sites": [["Cs", "6c", 0, 0, 0.38], ["Ce", "3a", 0, 0, 0], ["W", "9d", 0.5, 0, 0.5], ["O", "18h", 0.1221, 0.8779, 0.1788], ["O", "18h", 0.1417, 0.8583, 0.9308]], "relaxed_in": "r²SCAN", "starting_structure": "a calculated one from the Alexandria database"}, "ground_state": {"method": "r²SCAN", "program": "our DFT code", "energy_above_hull_meV_per_atom": 49, "magnetic_order": "none"}, "notes_on_the_results": {"notes": ["The highest energy at which Cs 5p holds most of the states is −6.46 eV, with no empty range between that and the next filled states."]}, "run_times": {"this_property": ["Our DFT code, r²SCAN single point with density of states (18 atoms, 4×4×4 k-mesh, 9×9×9 k-mesh for the density of states): 32 s on 16 vCPUs (Intel Xeon)."]}}